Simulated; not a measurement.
{"formula": "Ti8GeBi2", "space_group": "C2/m", "property": "plasma frequency and Fermi velocity", "method": {"name": "r²SCAN", "program": "The DFT code and BoltzTraP2 26.3.1", "known_error": "In our tests on 28 metals, its plasma frequencies missed the measured ones by 13% in the median and were mostly too high, most of all in the magnets Fe and FeSn, at 1.7 and 2.6 times the measured."}, "notes": ["BoltzTraP2 interpolated the bands from 854 irreducible k-points. The sums over the Fermi surface are at 300 K, without spin–orbit coupling. The plasma frequency is Drude's, unscreened. All electrons are taken to have one mean free path λ, which isn't calculated. Correlations that make electrons heavier are left out.", "These are the figures of the magnetic order that is given, and can change much with that order.", "The remaining notes are on the crystal's structure and ground state.", "r²SCAN can give a metal moments that are too large, or that the real one lacks, and can choose the wrong order."], "caution": "The crystal's structure or ground state is in some doubt; see the notes after the results.", "structure": {"cell": {"a": 15.948, "b": 4.774, "c": 5.251, "beta": 94.75}, "sites": [["Ti", "4i", 0.0852, 0, 0.5389], ["Ti", "4i", 0.1659, 0, 0.1079], ["Ti", "4i", 0.2655, 0, 0.6645], ["Ti", "4i", 0.4583, 0, 0.7462], ["Ge", "2a", 0, 0, 0], ["Bi", "4i", 0.3496, 0, 0.2084]], "relaxed_in": "r²SCAN", "starting_structure": "a calculated one from the Alexandria database"}, "values": {"plasma_frequency_eV": 1.46, "rms_fermi_velocity_1e5_m_per_s": 1.56, "resistivity_times_mean_free_path_1e-16_ohm_m2": 39.1, "lowest_plasma_frequency_eV": 1.28, "highest_plasma_frequency_eV": 1.73, "resistivity_times_mean_free_path_along_best_axis_1e-16_ohm_m2": 26.9, "resistivity_times_mean_free_path_along_worst_axis_1e-16_ohm_m2": 53.6, "spin_polarisation_of_current_percent": -11}, "ground_state": {"method": "r²SCAN", "program": "dft", "energy_above_hull_meV_per_atom": 80, "magnetic_order": "ferrimagnetic"}, "notes_on_the_results": {"notes": ["The plasma frequency is 1.73 eV at 6° from c, 1.34 along b and 1.28 at 6° from the normal to the bc plane, with a root mean square of 1.46.", "The resistivity times λ is 26.9 × 10⁻¹⁶ Ω m² at 3° from c, 48.1 along b and 53.6 at 3° from the normal to the bc plane, with a harmonic mean of 39.1.", "The mean plasma frequency is 0.97 eV for the majority spin and 1.09 eV for the minority spin, which add in squares. In these sums the two spins have 0.26 and 0.35 states per eV and atom, with root-mean-square velocities of 1.60 and 1.53 × 10⁵ m/s. With one relaxation time, the current's spin polarisation is 11%, in favour of the minority spin.", "The remaining notes are on the crystal's structure and ground state.", "In its magnetic order, a distortion shifts atoms by up to 0.01 Å, which is averaged out in the structure that is given."]}, "run_times": {"this_property": ["r²SCAN single point with band energies, 5 runs (11 atoms, 480 k-points, spin-polarised): from 1.8 min (bands at 295 k-points) to 2.9 min (bands at 320 k-points) on 16 vCPUs (Intel Xeon), summing to 12 min.", "BoltzTraP2, band interpolation and Boltzmann transport, 3 runs (11 atoms, 12 bands): from 5 s (112 irreducible k-points) to 9 s (854 irreducible k-points) on 4 vCPUs (Intel Xeon), summing to 19 s.", "Together these used 3.2 vCPU-hours."]}}